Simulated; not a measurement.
{"formula": "Na6BaO4", "space_group": "P4_2/nmc", "property": "effective masses", "method": {"name": "r²SCAN without spin–orbit coupling or phonons, as the bare bands' conductivity masses, averaged over each edge's carriers at 300 K", "program": "The DFT code and BoltzTraP2 26.3.1", "known_error": "We have no test on bands as narrow as its holes', whose masses depend strongly on the functional, and whose real carriers often hop as small polarons, while in our tests the electrons' masses of 12 semiconductors were 8% off HSE06's."}, "notes": ["A carrier's mass is the harmonic mean over directions.", "The distance to the next band is the least at one k-point, among the states within 0.1 eV of the edge.", "The remaining notes are on the crystal's structure and ground state.", "The gap in r²SCAN is typically 20 to 30% too narrow, by our tests."], "caution": "The crystal's structure or ground state is in some doubt; see the notes after the results.", "structure": {"origin_choice": 2, "cell": {"a": 8.018, "c": 5.617}, "sites": [["Na", "4d", 0.25, 0.25, 0.2314], ["Na", "8f", 0.5356, 0.4644, 0.25], ["Ba", "2a", 0.75, 0.25, 0.75], ["O", "8g", 0.25, 0.0189, 0.4832]], "relaxed_in": "r²SCAN", "starting_structure": "a calculated one from the Materials Project"}, "values": {"electron_mass_mₑ": 0.42, "electron_masses_by_direction_mₑ": {"in the ab plane": 0.42, "along c": 0.43}, "electron_density_of_states_mass_mₑ": 0.42, "effective_density_of_conduction_states_at_300_K_per_cm3": 6.8e+18, "conduction_bottom_at": "Γ", "distance_to_the_next_conduction_band_eV": 2.0, "hole_mass_mₑ": 4.7, "hole_masses_by_direction_mₑ": {"in the ab plane": 3.6, "along c": 12}, "hole_density_of_states_mass_mₑ": 8.0, "effective_density_of_valence_states_at_300_K_per_cm3": 5.6e+20, "valence_top_at": "Z", "distance_to_the_next_valence_band_eV": 0.0}, "ground_state": {"method": "r²SCAN", "program": "dft", "energy_above_hull_meV_per_atom": 32, "magnetic_order": "none"}, "notes_on_the_results": {"notes": ["Two bands meet at the valence top, to within 5 meV.", "The remaining notes are on the crystal's structure and ground state.", "Learned potentials relaxed some other structures of this formula and put them higher, and DFT didn't calculate them, so one may still be lower."]}, "run_times": {"this_property": ["r²SCAN single point with band energies, 3 runs (22 atoms, 24 k-points): from 10 s (bands at 1 k-point) to 27 s (bands at 26 k-points) on 4 vCPUs (Intel Xeon), summing to 59 s.", "r²SCAN single point with band energies, 4 runs (22 atoms, 24 k-points): from 18 s (bands at 192 k-points) to 26 s (bands at 320 k-points) on 16 vCPUs (Intel Xeon), summing to 87 s.", "BoltzTraP2, band interpolation and Boltzmann transport (22 atoms, 11 bands, 337 irreducible k-points): 9 s on 4 vCPUs (Intel Xeon).", "Together these used 28 vCPU-minutes."]}}